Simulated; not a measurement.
{"formula": "Sc8SnSb5", "space_group": "I-4", "property": "magnetic moments under pressure", "method": {"name": "r²SCAN, from cells of slightly less and more volume with the shape and atoms relaxed, at 0 K", "program": "dft", "known_error": "In our tests of r²SCAN on three strongly magnetic metals, the net moment's fall with pressure was within 12% of the measured one in two of them, but three times too small in YFe₂, and in 29 crystals whose d ln m/d ln V was 1 or more, another meta-GGA found no magnetic order in half, and typically differed by a factor of two in the rest."}, "notes": ["The values leave out spin–orbit coupling.", "The remaining notes are on the crystal's structure and ground state.", "r²SCAN can give a metal moments that are too large, or that the real one lacks, and can choose the wrong order."], "values": {"log_moment_slope_with_log_volume": 0.33, "hydrostatic_bulk_modulus_GPa": 75.7}, "structure": {"cell": {"a": 8.711, "c": 8.731}, "sites": [["Sc", "8g", 0.0762, 0.1731, 0.298], ["Sc", "8g", 0.0774, 0.3252, 0.9515], ["Sn", "2a", 0, 0, 0], ["Sb", "2c", 0, 0.5, 0.25], ["Sb", "8g", 0.1242, 0.2505, 0.6245]], "relaxed_in": "r²SCAN", "starting_structure": "a calculated one from the Alexandria database"}, "ground_state": {"method": "r²SCAN", "program": "dft", "energy_above_hull_meV_per_atom": 22, "magnetic_order": "ferromagnetic"}, "notes_on_the_results": {"notes": ["With 2% less and more volume (steps of 0.02 in ln V), and the shape and atoms relaxed, in the same magnetic order, the pressure changes by +1.58 and −1.45 GPa, which is a bulk modulus of 75.7 GPa. Each 1% of volume changes a by 0.33% and c by 0.34%.", "The integral of the spin density's size, which is 0.42 μB per atom, changes by −0.70% when squeezed and by +0.60% when stretched, so d ln m/d ln V is 0.33. The net moment changes by −0.016 and +0.009 μB per formula unit."]}, "run_times": {"this_property": ["r²SCAN relaxation in a fixed cell, 5 runs (14 atoms, 256 k-points, spin-polarised): from 32 s (2 steps) to 2.5 min (3 steps) on 16 vCPUs, summing to 6.0 min."]}}